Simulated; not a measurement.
{"formula": "BaPd2GeAs", "space_group": "I4/mmm", "property": "plasma frequency and Fermi velocity", "method": {"name": "r²SCAN", "program": "The DFT code and BoltzTraP2 26.3.1", "known_error": "In our tests on 28 metals, its plasma frequencies missed the measured ones by 13% in the median and were mostly too high, most of all in the magnets Fe and FeSn, at 1.7 and 2.6 times the measured."}, "notes": ["BoltzTraP2 interpolated the bands from 244 irreducible k-points. The sums over the Fermi surface are at 300 K, without spin–orbit coupling. The plasma frequency is Drude's, unscreened. All electrons are taken to have one mean free path λ, which isn't calculated. Correlations that make electrons heavier are left out."], "structure": {"cell": {"a": 4.447, "c": 21.308}, "sites": [["Ba", "4e", 0, 0, 0.1221], ["Pd", "4c", 0, 0.5, 0], ["Pd", "4e", 0, 0, 0.3087], ["Ge", "4d", 0, 0.5, 0.25], ["As", "4e", 0, 0, 0.4342]], "relaxed_in": "r²SCAN", "starting_structure": "a calculated one, made by putting other elements into a structure from the Materials Project or the Crystallography Open Database and relaxing it with the learned potential PET-OMat"}, "values": {"plasma_frequency_eV": 4.47, "rms_fermi_velocity_1e5_m_per_s": 6.53, "resistivity_times_mean_free_path_1e-16_ohm_m2": 16.7, "lowest_plasma_frequency_eV": 2.51, "highest_plasma_frequency_eV": 5.18, "resistivity_times_mean_free_path_along_best_axis_1e-16_ohm_m2": 12.7, "resistivity_times_mean_free_path_along_worst_axis_1e-16_ohm_m2": 44.4}, "ground_state": {"method": "r²SCAN", "program": "dft", "energy_above_hull_meV_per_atom": 53, "magnetic_order": "none"}, "notes_on_the_results": {"notes": ["The plasma frequency is 5.18 eV in the ab plane and 2.51 along c, with a root mean square of 4.47. On their own k-mesh, these sums have 0.38 states per eV and atom at the Fermi level.", "The resistivity times λ is 12.7 × 10⁻¹⁶ Ω m² in the ab plane and 44.4 along c, with a harmonic mean of 16.7."]}, "run_times": {"this_property": ["r²SCAN single point with band energies (10 atoms, 243 k-points, bands at 60 k-points): 20 s on 4 vCPUs (AMD EPYC).", "r²SCAN single point with band energies, 4 runs (10 atoms, 243 k-points): from 8 s (bands at 108 k-points) to 27 s (bands at 320 k-points) on 16 vCPUs (AMD EPYC), summing to 73 s.", "BoltzTraP2, band interpolation and Boltzmann transport, 3 runs (10 atoms, 5 bands): from 4 s (244 irreducible k-points) to 6 s (108 irreducible k-points) on 4 vCPUs (AMD EPYC), summing to 15 s.", "Together these used 22 vCPU-minutes."]}}